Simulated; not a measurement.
{"formula": "Pb2PtNpO6", "space_group": "C2/m", "property": "refractive index and optical absorption", "method": {"name": "r²SCAN by independent particles, moved to HSE06's gap, without excitons, local fields, phonons or spin–orbit coupling", "program": "dft", "known_error": "We have no test on magnets, and in our tests on 54 other crystals with direct gaps over 1.2 eV, it missed the refractive index measured below the gap by 3% on average."}, "notes": ["Spin–orbit coupling, which is left out, splits a partly filled f shell, and may change the gap and this spectrum markedly.", "The onsets share the error of HSE06's gap. We have no test on such magnets, and in our tests on four magnetic dioxides of actinides HSE06 missed the measured gap by 0.3 eV on average.", "The remaining notes are on the crystal's structure and ground state.", "A partly filled 5f shell has several states in r²SCAN, and a calculation can end in one that is up to 0.1 eV per atom above the lowest, with another gap and another ranking of the magnetic orders.", "The ground state's moments on neptunium are the spins alone, without the orbital moments that spin–orbit coupling brings. The real moments on neptunium, and their order, may be quite different, or they may vanish.", "r²SCAN puts the filled 5f levels of neptunium too high and the empty ones too low, so the real gap may be much wider than r²SCAN's, as it was by 1.5 to 2 eV in our tests of three dioxides.", "r²SCAN can choose the wrong magnetic order, or give one to a crystal that really has none."], "caution": "The crystal's structure or ground state is in some doubt; see the notes after the results.", "values": {"refractive_index_at_long_wavelengths": 2.61, "electronic_permittivity": 6.83, "refractive_index_at_589_nm": 2.84, "refractive_index_at_589_nm_by_polarisation": {"at 46° from c": 2.77, "along b": 2.84, "at 29° from a": 2.91}, "birefringence_at_long_wavelengths": 0.08, "birefringence_at_589_nm": 0.141, "abbe_number": null, "onset_of_direct_absorption_at_1_per_μm_eV": 2.48, "onset_above_band_gap_eV": 0.42, "onset_of_direct_absorption_at_10_per_μm_eV": 2.93, "direct_absorption_at_589_nm_per_μm": 0, "efficiency_of_an_ideal_solar_cell_0.5_μm_thick_by_direct_absorption_percent": 11.3}, "structure": {"cell": {"a": 10.986, "b": 5.717, "c": 4.993, "beta": 107.07}, "sites": [["Pb", "4i", 0.2242, 0, 0.7119], ["Pt", "2a", 0, 0, 0], ["Np", "2d", 0, 0.5, 0.5], ["O", "4i", 0.3366, 0, 0.2274], ["O", "8j", 0.0851, 0.2384, 0.2929]], "relaxed_in": "r²SCAN", "starting_structure": "a calculated one from the Alexandria database"}, "ground_state": {"method": "r²SCAN", "program": "dft", "energy_above_hull_meV_per_atom": 43, "magnetic_order": "antiferromagnetic", "kind_of_order_is_decided_in_this_method": false}, "notes_on_the_results": {"notes": ["Every transition is moved up by 1.18 eV, which makes the least direct gap 2.17 eV, as in HSE06. The band gap in HSE06 is 2.06 eV, and without phonons nothing is absorbed between the two.", "The transition across r²SCAN's least direct gap is forbidden or nearly so: its Kane energy 2|p|²/m is under 0.01 eV. No transition at that point up to 3.0 eV higher has a mean Kane energy of 1 eV.", "Direct absorption that is under 1 per μm, but can still matter in a thick piece, begins at the least direct gap of 2.17 eV.", "Some polarisation reaches 1 per μm at 2.41 eV, and at 2.65 eV all of them do, a spread of 0.24 eV. The first polarisation lies at 27° from c and the last at 39° from c, 65° apart.", "Up to 9 eV, the mean ε₂, smoothed by 0.1 eV, has peaks of 6.1 at 3.4 eV and 7.3 at 7.6 eV.", "The mean index rises by 0.2970 from 656 to 486 nm, for an Abbe number of 6.2, which doesn't count, since the crystal absorbs at or near those wavelengths.", "Sunlight (AM1.5G) offers 13.2 mA/cm² above the band gap of 2.06 eV, of which a film 500 nm thick on a mirror, with no reflection at its front, absorbs 7.1 by direct transitions. With only the radiative loss of a perfect absorber with that gap, a film's efficiency would be 11.3%. That is as uncertain as the absorption near the edge.", "The shift exceeds the gap that it corrects, so the strength of the absorption near the edge is uncertain. Where that absorption is strong, the index is uncertain too, even at long wavelengths. In a magnet one shift for all transitions is crude, and those within an ion's own shell, which colour many such crystals, are missing. With Pb and Np, spin–orbit coupling could lower the edge by anything from almost nothing to about 1.2 eV, and no value from this spectrum is corrected for that. If p, d or f levels of Pb, Pt and Np form a band edge, spin–orbit coupling mixes them, which can brighten a weak or forbidden transition, though not one that parity forbids, and can shrink the spread between polarisations. r²SCAN misplaces the f levels of Np, so the transitions from or to them are unreliable.", "The remaining notes are on the crystal's structure and ground state.", "The magnetic order is undecided, since the lowest states are too close to rank with confidence.", "The gap depends on the order: in r²SCAN and on the same k-points, another state, with a net moment of 1.0 μB per formula unit, has a gap that is 0.06 eV narrower."]}, "run_times": {"this_property": ["HSE06 single point with band energies, 2 runs (20 atoms, 24 k-points, bands at 7 k-points, spin-polarised): 7.4 to 12 min each on 16 vCPUs (Intel Xeon).", "PBEsol+U single point, 2 runs (20 atoms, 12 k-points, spin-polarised): 19 to 20 s each on 4 vCPUs (Intel Xeon).", "PBEsol+U search for the lowest filling of the orbitals (20 atoms, 12 k-points, spin-polarised, light settings): 55 s on 4 vCPUs (Intel Xeon).", "r²SCAN single point with independent-particle optics, 2 runs (20 atoms, 168 k-points, spin-polarised): 2.0 min (1 k-point for the optics, 61 empty bands) and 18 min (97 empty bands, k·p interpolation between the k-points) on 16 vCPUs.", "Together these used 11 vCPU-hours."]}}